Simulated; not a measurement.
{"formula": "ScWN3", "space_group": "P2_1/m", "property": "point defect", "of": {"defect": "N vacancy", "site": ["N", "2e", 0.783, 0.25, 0.759]}, "method": {"name": "DD-RSH-CAM supercell at one k-point, with the atoms held where r²SCAN left them after a search in PBEsol, and corrected for its size", "program": "VASP 6.6.1, with our DFT code for the band gap and the permittivities, and pydefect 0.10.1 for the correction", "known_error": "Seven anion vacancies' levels were 0.2 eV from measured ones on average."}, "notes": ["VASP then ran DD-RSH-CAM on three of the defect's structures and on the perfect cell, with the atoms held. Those are the states that were stable in r²SCAN or might become so, and the hybrid hasn't tested any other charge. The valence-band top is the perfect cell's highest level, moved by r²SCAN's step from its k-point to the true top, and the gap of 2.9 eV is DD-RSH-CAM's by our DFT code. These values leave out spin–orbit coupling, which hardly changes the ground state's gap. DD-RSH-CAM's share of exact exchange falls from 100% at short range to 13% at long range, which is the inverse of the crystal's electronic permittivity, and is half way between at 0.4 Å. Where a band edge is made of d levels whose shell isn't full, DD-RSH-CAM's gap can be far too wide: by 1 to 3 eV in the monoxides from MnO to NiO (Liu et al., 2020, J. Phys.: Condens. Matter 32, 015502). In our tests it is 0.7 eV too wide in TiO₂, whose shell is empty, and in LiCoO₂, whose cobalt has no moment, it is 6.5 eV where HSE06 gives 4.2.", "The remaining notes are on the crystal's structure and ground state.", "The gap in r²SCAN is typically 20 to 30% too narrow, by our tests."], "caution": "Some of these results are doubtful; see the notes after them.", "values": {"host_band_gap_eV": 2.9, "stable_charges": [3, 2, 1, 0], "further_charges_may_be_stable": true, "transition_levels": [{"charges": "+3/+2", "above_valence_band_eV": 1.87, "below_conduction_band_eV": 1.03}, {"charges": "+2/+1", "above_valence_band_eV": 2.07, "below_conduction_band_eV": 0.84}, {"charges": "+1/0", "above_valence_band_eV": null, "below_conduction_band_eV": null}]}, "structure": {"cell": {"a": 5.319, "b": 3.466, "c": 7.907, "beta": 107.91}, "sites": [["Sc", "2e", 0.0291, 0.25, 0.3276], ["W", "2e", 0.4823, 0.25, 0.8165], ["N", "2e", 0.2062, 0.25, 0.606], ["N", "2e", 0.6291, 0.25, 0.1129], ["N", "2e", 0.783, 0.25, 0.759]], "relaxed_in": "r²SCAN", "starting_structure": "a calculated one from the Open Quantum Materials Database"}, "ground_state": {"method": "r²SCAN", "program": "our DFT code", "energy_above_hull_meV_per_atom": 4, "magnetic_order": "none"}, "notes_on_the_results": {"notes": ["Charges from +3 to +1 were calculated, in a supercell of 80 atoms whose images lie 10.6 Å apart. There, at one mean-value k-point, away from Γ, VASP relaxed eight defect structures with PBEsol, and then, with r²SCAN, the best at each charge that the defect held. A relaxation stops, often at its first step in the second functional, once it is predicted to gain under 4 meV more in the first or 8 meV in the second, and that gain is counted. One that runs out of steps may have up to 50 meV left. The size correction (after Kumagai and Oba) uses a static permittivity of 14 to 24 by axis. Of three sites it is on the one that is lowest at a charge of +3, by 0.12 and 1.88 eV in PBEsol. Its other charges were started only there, and on another site its levels may differ.", "As the Fermi level rises through the gap, the defect's charge seems to go from +3 to +2, then +1, then 0. (+3/+2) lies 1.87 eV above the valence-band top and 1.03 eV below the conduction-band bottom. (+2/+1) lies 2.07 eV above the valence-band top and 0.84 eV below the conduction-band bottom. (+1/0) isn't settled: at a charge of 0, its electron might trap itself in so polar a crystal, and no distortion that would trap it was calculated. It isn't known whether the defect can turn negative.", "Counting from the valence-band top, the study from r²SCAN's energies, in HSE06's gap of 2.6 eV, has (+3/+2) at 1.61 eV; (+2/+1) at 1.91 eV; (+1/0) not settled. That puts (+3/+2) 0.98 eV and (+2/+1) 0.68 eV below HSE06's conduction-band bottom.", "At a charge of +3, one N atom nearby moves 2.9 Å, into the empty site (so that the vacancy is then on that atom's site), and then has 1 W at 1.78 Å and 2 Sc at 2.23 Å. At a charge of +2, with one unpaired electron and 47% of the atoms' spin on one W, one N atom nearby moves 2.8 Å, into the empty site (so that the vacancy is then on that atom's site), and then has 1 W at 1.77 Å and 2 Sc at 2.24 Å. At a charge of +1, its nearest W (at first 1.79 Å away) moves about 0.15 Å outwards.", "At a charge of +1, DD-RSH-CAM leaves a force of 0.8 eV/Å, net of any in the perfect cell, on an atom, so that state might gain up to some tenths of an eV by relaxing.", "At a charge of +3 and +2 the vacancy has moved from the site that is named to a neighbouring one, which may be of another kind. Only the nearest neighbours are listed, so longer bonds may be left out.", "The study in r²SCAN has these doubts, which the hybrid hasn't tested. A separate search, for the crystal's doping limits, found this defect lower, with a formation energy at the valence-band top of 0.36 eV at a charge of +1 and 5.06 eV at −1, though perhaps on another site. So a stable charge or a level may be missing or wrong here.", "The charge +2 is stable by only 0.10 eV, which is within this method's error, so it may not be stable at all."]}, "run_times": {"this_property": ["Our DFT code, r²SCAN DFPT permittivity and Born charges with their ground state (10 atoms, 120 k-points, further k-points of its own for the field's response): 16 s on 16 vCPUs (AMD EPYC).", "Our DFT code, RPA@r²SCAN dielectric matrix at one q-point with its ground state (10 atoms, 4 k-points, 1,245 empty bands, 150 eV screening cutoff): 15 s on 16 vCPUs (AMD EPYC).", "Our DFT code, DD-RSH-CAM single point (10 atoms, 72 k-points): 45 s on 16 vCPUs (AMD EPYC).", "Our DFT code, DD-RSH-CAM's screened stand-in single point with band energies (10 atoms, 72 k-points, bands at 4 k-points): 67 s on 16 vCPUs (Intel Xeon).", "Our DFT code, r²SCAN single point (10 atoms, 72 k-points): 7 s on 4 vCPUs (AMD EPYC).", "Our DFT code, HSE06 single point with band energies (10 atoms, 72 k-points, bands at 4 k-points): 72 s on 16 vCPUs (AMD EPYC).", "Our DFT code, r²SCAN single point with band energies (10 atoms, 150 k-points, bands at 4 k-points): 8 s on 4 vCPUs (AMD EPYC).", "Our DFT code, r²SCAN DFPT Γ-point phonons, permittivity and Born charges with their ground state (10 atoms, 120 k-points, further k-points of its own for the field's response): 31 s on 16 vCPUs (AMD EPYC).", "pydefect, finite-size charge corrections, 14 runs: 2 to 3 s each on 4 vCPUs, summing to 31 s.", "Its runs, timed or not, include those on the perfect crystal, and the semilocal search for the defect's structures."]}}